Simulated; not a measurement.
{"formula": "YAl3N4", "space_group": "Cm", "property": "surface energy and band edges", "of": {"face": "(0 0 1)", "terminations": ["N, with Al at 0.51 Å beneath it as cut", "N, with Al at 0.99 Å beneath it as cut"]}, "method": {"name": "r²SCAN on a slab, with HSE06 for the band edges that are marked so", "program": "dft", "known_error": "We haven't tested such a face's values against measurement."}, "notes": ["The surface stress is rough: in our test on one face of a metal, it went from 0.8 to 1.9 N/m with the mesh and the thickness.", "The cut breaks 10.3 Al–N (1.91 to 1.95 Å) and 5.2 Y–N (2.20 Å) bonds per nm², for the two new faces together.", "The slab's two sides differ, so its energy and stress are their means, and any pair of numbers is in the order of the terminations.", "The slab is bare and stoichiometric. A learned potential (PET-OMat) chose its cut and starting positions, from which r²SCAN relaxed it, with its middle held. A reconstruction may have been missed.", "The remaining notes are on the crystal's structure and ground state.", "The gap in r²SCAN is typically 20 to 30% too narrow, by our tests."], "caution": "Some of these results are doubtful; see the notes after them.", "structure": {"cell": {"a": 11.845, "b": 3.27, "c": 5.734, "beta": 118.32}, "sites": [["Y", "2a", 0, 0, 0], ["Al", "2a", 0.236, 0, 0.8851], ["Al", "2a", 0.4981, 0, 0.4855], ["Al", "2a", 0.7509, 0, 0.4139], ["N", "2a", 0.0531, 0, 0.6809], ["N", "2a", 0.3038, 0, 0.2897], ["N", "2a", 0.5733, 0, 0.2668], ["N", "2a", 0.7878, 0, 0.784]], "relaxed_in": "r²SCAN", "starting_structure": "an ordered model of a disordered alloy, made by putting other elements into a structure from the Materials Project or the Crystallography Open Database and relaxing it with the learned potential PET-OMat", "slab": {"atoms": 32, "thickness_A": 20.2, "surface_cell": {"a": 3.27, "b": 6.14, "gamma": 74.6}}}, "values": {"mean_surface_energy_J_per_m2": 1.75, "ionisation_energy_eV": null, "electron_affinity_eV": null, "mean_tensile_surface_stress_averaged_over_directions_N_per_m": 1.7, "outer_atoms_move_out_from_slab_middle_A": [{"N": -0.47}, {"N": -0.45}]}, "ground_state": {"method": "r²SCAN", "program": "dft", "energy_above_hull_meV_per_atom": 276, "magnetic_order": "none"}, "notes_on_the_results": {"notes": ["Once relaxed, the slab seems to have an electric field inside, which tilts its levels from one face to the other. So its levels are unreliable, and aren't given as values.", "Relaxing forms new Al–N bonds of 1.88 Å in place of severed ones.", "It moves N atoms by up to 1.2 Å, so the values are of a face that has rearranged, and may no longer end as it was cut.", "The slab has no gap, because its faces have states of their own or charge passes between them. Moments or a larger reconstruction could open a gap and lower the energy."]}, "run_times": {"this_property": ["The learned potential PET-OMat, first guess at the structure, which DFT may not use (8 atoms): 8 s on 4 vCPUs (Intel Xeon).", "The learned potential PET-OMat, screening and relaxations of candidate slabs, 4 runs (at most 128 atoms): from 56 s (1 face) to 3.2 min (14 faces) on 16 vCPUs, summing to 6.3 min.", "r²SCAN relaxation in a fixed cell (56 atoms, 6 k-points, cell with vacuum, 6 steps): 60 s on 4 vCPUs (AMD EPYC 9R45).", "r²SCAN relaxation in a fixed cell, 5 runs (cell with vacuum): from 15 s (24 atoms, 15 k-points, 6 steps) to 58 s (88 atoms, 9 k-points, 6 steps) on 16 vCPUs (AMD EPYC), summing to 3.3 min.", "r²SCAN relaxation in a fixed cell (56 atoms, 9 k-points, cell with vacuum, 6 steps): 4 s on one H100 GPU.", "r²SCAN single point, 16 runs: from 8 s (56 atoms, 6 k-points, cell with vacuum) to 65 s (32 atoms, 153 k-points, cell with vacuum) on 16 vCPUs, summing to 7.2 min.", "r²SCAN single point, 4 runs (8 atoms): from 7 s (140 k-points) to 13 s (135 k-points) on 4 vCPUs, summing to 35 s.", "r²SCAN single point with band energies, 2 runs (88 atoms, cell with vacuum): 73 s (9 k-points, bands at 20 k-points) and 77 s (8 k-points, bands at 22 k-points) on 16 vCPUs (AMD EPYC).", "r²SCAN single point with band energies, 2 runs (8 atoms, bands at 1 k-point): 5 s (80 k-points) and 6 s (108 k-points) on 4 vCPUs (AMD EPYC).", "HSE06 single point with band energies (8 atoms, 108 k-points, bands at 2 k-points): 8 s on 16 vCPUs (AMD EPYC).", "HSE06 single point, 3 runs (cell with vacuum): from 6.4 min (56 atoms, 6 k-points) to 8.8 min (24 atoms, 28 k-points) on 16 vCPUs (AMD EPYC), summing to 23 min.", "Together these used 11 vCPU-hours and 4 s of an H100.", "These runs were for 4 cuts of its faces together."]}}